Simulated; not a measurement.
{"step": "SiH3CH3* → SiH2CH3* + H*", "covered_by": "F*, 21 in the cell, or 16.9 a nm²", "face": "tetragonal MoSi₂(112)", "about": "Part of a network of reactions for the thermal atomic layer deposition of MoSi2 on itself. The slab was cut from the crystal at rev-vdW-DF2's lattice (a = 3.215, c = 7.867 Å), and is 8.3 Å thick, with its lowest 57% of atoms held and Si outermost. In rev-vdW-DF2 it had the lowest surface energy of 19 endings of 9 low-index faces that aren't polar, each in its smallest cell, at chemical potentials midway between those of the film's equilibria with its two neighbouring solids. In rev-vdW-DF2's tests of this slab with Cl, CO and an adatom, a finer k-mesh than the energies' moved an energy of adsorption by up to 0.02 eV (1.8%), a wider cell (where the site was the same) by 0.03 eV (2.3%), and more held layers by 0.09 eV (7.4%), where the percentages are of those energies' mean size. Its outer atoms shift off their symmetric places, in patterns that lie within 0.02 eV a cell of one another. The film is taken to be this form of the crystal, though it may grow in another, or be amorphous.", "method": "Plane-wave PAW DFT in our DFT code. rev-vdW-DF2 made the structures and vibrations, from starts that learned potentials proposed, and r²SCAN+rVV10, optB88-vdW and RPBE are single points on those structures. optB88-vdW is close kin to rev-vdW-DF2, so their agreement shows little. RPBE has no dispersion, so it binds large fragments too weakly, to the slab and to each other. A star marks what is adsorbed. Energies are electronic, with no zero-point energy unless they say so. PET-MAD ran with D3 dispersion. The slab is Mo24Si60, with its lowest 48 atoms held, in a cell of 1.24 nm² by 27.5 Å, with a dipole correction. Its k-mesh is 2×2 shifted for structures and 3×3 for energies, which are extrapolated from a Gaussian smearing of 0.2 eV. Each energy had a search for lower electronic states. rev-vdW-DF2's also tested for a magnet, and the other methods have spin only where it found one. In a bond or a structure the slab's atoms are marked (s) and the layer's (l), and z is from the slab's highest atom under the layer alone. Atoms count as bonded within 1.22 times the sum of their covalent radii plus 0.1 Å, and hollows of different stacking aren't told apart. Wavenumbers are with the slab held still, so by the reduced mass the stretch of a bond to one of its atoms is too low, by up to about half where that atom is much the lighter. The layer is held still too, so the stretch of a heavy atom's bond to one of its light atoms can be several times too low. The layer's copies are spectators, and whatever the equation names is added to them. Every structure has that same count, which stay whole on the slab but are arranged anew, and its energy is taken against the layer alone, as its own search arranged it, which needn't be the lowest way. What is added can squeeze the spectators into the rest of a small cell, which can cost more than on a wide face at this coverage. Only a metal atom that is added, bare or in a complex, may bond to spectators, and not if one of its ligands is their like. Any other bond to one counts as another species, and so as another step. Whether such a layer would form, or last at a process's temperature, isn't tested here. Each reactant and product is at its lowest found, in a cell of its own with the whole layer. But SiH3CH3* was sought by landing the free molecule, so a lower form may lie behind a barrier. A path may pass through such a form, and the values still count from the given one.", "the_layer_alone_in_rev-vdW-DF2": {"copies_by_their_bonds": {"F to 1 Si": 11, "F to 2 Si": 6, "F to 1 Mo and 1 Si": 4}, "it_rebuilds_the_face": "It moves atoms of the slab by up to about 1.4 Å."}, "search": "The learned potential PET-MAD began 18 scans and 40 guesses with the bonds half made, tried tops in 64 further arrangements of the spectators, and refined the lowest. DFT tried 1 of its lowest paths, and a lower one may exist. Moves between sites, of the spectators too, are taken to be faster than the step.", "known_errors": ["Against 15 barriers of small molecules on Ru, Rh, Ir and NiAl, derived from measurements (three are those of functionals that match molecular beams, one of them RPBE), the mean absolute error was 0.41 eV (46% of the mean size) in rev-vdW-DF2, 0.50 (55%) in r²SCAN+rVV10, 0.35 (39%) in optB88-vdW and 0.16 (18%) in RPBE. On average rev-vdW-DF2 put the 7 from the gas 0.56 eV (77%) too low, the 5 splittings on the surface 0.29 eV (31%) too low and the 3 recombinations 0.28 eV (22%) too high. In rev-vdW-DF2, 29 differences between them of over 0.2 eV (0.87 on average) were 58% off, and 86% had the right sign. So rev-vdW-DF2 missed our pass mark (0.2 eV and 25%, with differences under 50% off and 85% right in sign). RPBE met it. Trends between faces are barely tested. No measured case had a halogen, a precursor or a large ligand, or was on Mo or a silicide.", "That check is of clean faces. Among spectators only two values were checked, water's binding among O on Ru and CO's barrier to burning among O on Rh (with 0.44 of a layer, against the measured 0.5), and the mean absolute error was 0.18 eV (20% of the mean size) in rev-vdW-DF2, 0.33 (37%) in r²SCAN+rVV10, 0.18 (21%) in optB88-vdW and 0.27 (30%) in RPBE. These are too few for a pass.", "A lower arrangement may exist. A fragment that is no step's reactant has seldom had such a start.", "It found one for 1 of the 2 that had none.", "In 14 random cases with no spin in the narrower cells, VASP's r²SCAN+rVV10 gave the saddles' heights over their two ends within 0.008 eV of this program's on average (1.0% of their mean size), and 0.04 eV at worst."], "outcome": "On the lowest proposed path DFT couldn't converge this step's saddle, so the barrier is only an estimate, which may be too high or too low. The top is no stationary point: DFT relaxed it with its reacting coordinates held where PET-MAD's path was highest, and with springs on any other bond within the adsorbate that was about to part. ", "top_above_the_reactants_eV": {"clean": {"rev-vdW-DF2": 0.37, "r²SCAN+rVV10": 0.36, "optB88-vdW": 0.45, "RPBE": 0.51}}, "top_above_the_free_molecule_eV": {"clean": {"rev-vdW-DF2": 0.05, "r²SCAN+rVV10": 0.05, "optB88-vdW": 0.07, "RPBE": 0.65}}, "top_above_the_products_eV": {"clean": {"rev-vdW-DF2": 1.44, "r²SCAN+rVV10": 1.6, "optB88-vdW": 1.51, "RPBE": 1.6}}, "reaction_energy_eV": {"covered": {"rev-vdW-DF2": 0.58, "r²SCAN+rVV10": 0.35, "optB88-vdW": 0.53, "RPBE": 1.2, "range": "0.85 eV, 128% of their mean size (0.23 eV without RPBE)", "signs": "agree"}, "clean": {"rev-vdW-DF2": -1.07, "r²SCAN+rVV10": -1.24, "optB88-vdW": -1.06, "RPBE": -1.1}}, "in_rev-vdW-DF2": {"apart": {"SiH3CH3*": "it lies clear of the slab", "SiH2CH3*": "Si to 1 Si", "H*": "H to 1 Mo and 1 Si"}, "at_the_top": {"bonds_to_the_slab_Å": {"Si5–Si(s)": [2.54], "H7–Si(s)": [1.58]}, "own_bonds_Å": {"C1–H2": 1.1, "C1–H3": 1.1, "C1–H4": 1.09, "C1–Si5": 1.86, "Si5–H6": 1.48, "Si5–H8": 1.49}, "bader_charge_e": -0.04, "bader_charges_e": {"C1": -0.75, "H2": 0.04, "H3": 0.06, "H4": 0.06, "Si5": 2.32, "H6": -0.61, "H7": -0.57, "H8": -0.58}, "work_function_eV": {"the_layer_alone": 6.63, "with_it": 5.89}, "wavenumbers_cm-1": "665i 70 108 150 181 210 218 476 576 656 707 718 829 871 928 1246 1397 1404 1750 2186 2217 2951 3030 3072", "to_the_nearest_spectators_Å": ["H7–F(l) 2.21", "H3–F(l) 2.59", "H6–F(l) 2.95"]}}, "notes": ["The two faces' tops are bound in unlike ways, so their difference includes a change of path.", "In RPBE the reactant lies above the free molecule at this structure, so barriers and rates from that state mean little there."], "doubts": ["Some of these results are doubtful; see the notes after them."], "notes_on_the_results": {"doubts": ["SiH3CH3*, with the layer, moves an atom of the slab by about 1.39 Å, so it doesn't simply lie on the face as that was cut.", "In rev-vdW-DF2 1 of 3 starts of SiH2CH3* didn't stay as they were. The lowest of those moved an atom of the surface by 2.1 Å, 0.01 eV below the given state, which may be short-lived.", "H*, with the layer, moves an atom of the slab by about 1.49 Å, so it doesn't simply lie on the face as that was cut.", "The top, with the layer, moves an atom of the slab by about 1.78 Å, so it doesn't simply lie on the face as that was cut."]}, "run_times": ["a search for a fragment's layers with the learned potential PET-MAD (113 atoms): 2,383 s on 16 vCPUs (AMD EPYC).", "anneals by molecular dynamics, and relaxations with a learned potential, and not DFT (105 atoms): 128 s on one shared H100.", "relaxations with a learned potential, and not DFT (105 atoms): 2 s on one shared H100.", "rev-vdW-DF2 relaxation of a slab in our DFT code, 5 runs (105 atoms): 60 to 163 s each on 16 vCPUs (AMD EPYC).", "rev-vdW-DF2 single point on a slab in our DFT code, with a search for lower electronic states, 4 runs (105 to 113 atoms): 61 to 488 s each on 16 vCPUs (AMD EPYC, Intel Xeon).", "a search for a fragment's poses with the learned potential PET-MAD (92 atoms): 334 s on 16 vCPUs (AMD EPYC).", "a search for a step's saddles with the learned potential PET-MAD, 2 runs (92 to 113 atoms): 1,228 to 2,032 s each on 16 vCPUs (AMD EPYC).", "a search for a fragment's poses among spectators with the learned potential PET-MAD (113 atoms): 1,614 s on 16 vCPUs (AMD EPYC).", "rev-vdW-DF2 search for a saddle and its ends in our DFT code, with the learned potential PET-MAD choosing the steps (113 atoms): 734 s on 16 vCPUs (AMD EPYC).", "r²SCAN+rVV10 single point on a slab in our DFT code, with a search for lower electronic states, 2 runs (105 to 113 atoms): 144 to 158 s each on 16 vCPUs (AMD EPYC).", "optB88-vdW single point on a slab in our DFT code, with a search for lower electronic states, 2 runs (105 to 113 atoms): 47 to 97 s each on 16 vCPUs (AMD EPYC, Intel Xeon).", "RPBE single point on a slab in our DFT code, with a search for lower electronic states, 2 runs (105 to 113 atoms): 61 to 87 s each on 16 vCPUs (AMD EPYC, Intel Xeon).", "rev-vdW-DF2 force constants of an adsorbate by finite differences in our DFT code, 2 runs (113 atoms): 640 to 747 s each on 16 vCPUs (Intel Xeon)."]}